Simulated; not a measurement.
{"material": "amorphous Si₇₉Zr₂₁ oxide", "family": "silicate glasses and oxynitrides", "design": {"base": "Si", "second": "Zr", "second_percent": 21, "third": null, "third_percent": 0, "fourth": null, "fourth_percent": 0, "nitrogen": 0}, "nominal_atomic_percent": {"O": 66.67, "Si": 26.33, "Zr": 7.0}, "method": "One cell of this glass, which learned potentials quenched from the melt and DFT then relaxed. One cell's values scatter about the glass's. Springs kept the hot anions from pairing. So fast a quench leaves more disorder than a real glass has, and the composition may really crystallise or unmix. VASP then calculated the cells in r²SCAN+rVV10 at one k-point, without spin. A cell counts as relaxed if no force is over 0.15 eV/Å. A learned potential proposes how the ions follow a strain or a field, and directions in which it slides are pinned. That can leave one cell's modulus a fifth too high. The moduli are Voigt's averages, an upper bound. Neighbours are counted within 1.32 times the cation's usual distance to its three nearest anions, and their means are over the cations. The mean bond length averages each kind of bond's median. The formation energy is from the elements' crystals and molecules, whose runs had their own cutoff and k-meshes, with no correction. The electrons' responses are plain r²SCAN's. The spectrum is of independent electrons on a finer mesh, with the empty bands raised by HSE06's shift. Tauc's line is fitted where α is 30,000 to 200,000 per cm, and no gap is given where it ends well below the cells' lowest transitions. The index is at 633 nm, from ε∞ in a finite field, with that spectrum's dispersion.", "check_against_measurements": {"summary": "Against measurements on dense films and bulk glasses of oxides and oxynitrides, this method's mean error, and its root-mean-square error in a change, were: density 1% low and 5% (45 cases); Young's modulus 18% low and 21% (29 cases); index 1% high and 3% (34 cases); dielectric constant κ 3% low and 37% (76 cases); Tauc gap 13% low and 23% (31 cases, and 1 with no value). Over amorphous materials of all sorts, they were 1% high and 2% for 50 bond lengths, and 1% high and 13% for 53 coordination numbers. No formation energy or thermal conductivity was compared.", "properties": {"density": {"bar": "met", "least_change_taken_as_resolved": "12%"}, "Young's modulus": {"bar": "missed, with an error in a change of 21% (23% among films), against a bar of 11% and 64% for predicting no change", "least_change_taken_as_resolved": "26%"}, "refractive index": {"bar": "missed, with an error in a change of 4.1% among films, against a bar of 3.5% and 19% for predicting no change", "least_change_taken_as_resolved": "7%"}, "dielectric constant κ": {"bar": "missed, with an error in a change of 37% (45% among films), against a bar of 15% and 90% for predicting no change", "least_change_taken_as_resolved": "57%"}, "Tauc gap": {"bar": "missed, with an error in a change of 23%, against a bar of 9% and 39% for predicting no change", "least_change_taken_as_resolved": "26%"}, "mean bond length": {"bar": "missed, with an error in a change of 2.7% among films, against a bar of 2% and 22% for predicting no change", "least_change_taken_as_resolved": "4%"}, "mean coordination number": {"bar": "missed, with an error in a change of 13% (15% among films), against a bar of 10% and 69% for predicting no change", "least_change_taken_as_resolved": "17%"}}}, "atoms_in_the_cell": {"O": 66, "Si": 26, "Zr": 7}, "density_g_per_cm3": 2.742, "youngs_modulus_gpa": 72.191, "mean_coordination": 4.273, "mean_bond_length_angstrom": 1.726, "formation_energy_ev_per_atom": -3.105, "bulk_modulus_gpa": 36.435, "shear_modulus_gpa": 30.857, "failures": [], "structure_from_the_learned_potential": {"cubic_cell_side_angstrom": 11.379, "positions_angstrom": {"O": [[3.629, 10.902, 11.321], [7.615, 10.859, 10.537], [2.496, 0.314, 6.274], [3.472, 3.687, 3.13], [1.617, 7.196, 7.616], [9.853, 10.994, 3.678], [11.11, 7.917, 10.859], [0.76, 7.564, 2.08], [8.433, 4.158, 1.994], [2.824, 8.016, 3.659], [3.334, 10.885, 8.656], [10.061, 0.464, 10.856], [0.418, 1.821, 6.617], [7.306, 6.457, 2.316], [4.835, 2.741, 5.123], [2.381, 8.883, 10.083], [9.981, 6.352, 3.2], [8.152, 5.198, 4.551], [0.765, 0.81, 4.293], [8.061, 2.095, 11.044], [10.055, 7.62, 6.373], [7.251, 10.398, 3.368], [6.79, 8.834, 1.147], [5.185, 7.822, 4.746], [4.703, 9.646, 2.903], [6.077, 6.896, 11.242], [7.462, 1.83, 8.196], [10.339, 6.255, 8.947], [5.133, 0.339, 4.23], [8.572, 4.338, 9.327], [8.534, 8.096, 9.826], [9.324, 2.473, 6.28], [4.903, 0.811, 6.912], [4.088, 6.933, 6.998], [11.111, 4.262, 5.425], [8.995, 5.364, 6.894], [4.443, 5.313, 4.969], [10.775, 3.654, 11.165], [0.673, 10.279, 11.245], [4.591, 3.748, 9.278], [1.942, 3.731, 9.989], [9.321, 9.133, 2.002], [7.076, 1.33, 5.606], [3.565, 6.337, 9.469], [7.007, 3.726, 6.547], [6.616, 4.254, 10.917], [2.699, 4.719, 7.677], [6.522, 6.287, 6.349], [10.829, 3.838, 7.963], [0.092, 0.47, 1.805], [1.591, 3.545, 1.207], [3.93, 4.604, 0.764], [1.018, 1.536, 10.963], [2.942, 2.067, 8.182], [6.102, 4.23, 3.274], [8.496, 0.265, 1.523], [0.621, 7.502, 4.79], [9.398, 6.226, 0.086], [5.602, 0.29, 1.61], [0.846, 9.777, 3.355], [3.655, 1.952, 1.127], [5.056, 9.26, 9.815], [4.84, 7.194, 2.181], [5.334, 1.314, 10.573], [0.082, 9.275, 8.754], [0.254, 10.435, 6.195]], "Si": [[0.938, 3.15, 11.142], [2.923, 6.335, 7.97], [3.609, 9.967, 9.971], [5.462, 1.292, 5.463], [4.373, 8.173, 3.391], [3.415, 0.664, 7.543], [8.528, 0.549, 11.322], [0.938, 0.475, 5.872], [4.532, 0.762, 0.482], [10.819, 3.087, 6.505], [5.736, 10.864, 3.008], [5.028, 6.585, 5.772], [7.791, 2.274, 6.696], [9.792, 7.165, 10.149], [7.593, 5.135, 6.101], [0.761, 9.086, 10.179], [9.684, 4.904, 8.341], [7.517, 4.985, 3.008], [4.717, 3.979, 4.106], [3.003, 3.554, 8.764], [0.042, 11.178, 3.274], [8.7, 10.503, 2.648], [3.162, 3.432, 1.569], [0.118, 0.357, 0.199], [6.265, 7.331, 1.428], [1.254, 8.218, 3.465]], "Zr": [[4.847, 5.363, 10.65], [8.82, 4.066, 0.021], [6.45, 2.638, 9.714], [6.885, 9.037, 10.544], [10.235, 7.44, 1.641], [10.417, 6.128, 5.089], [0.287, 8.556, 6.889]]}}, "structure_relaxed_by_dft": {"cubic_cell_side_angstrom": 11.366, "positions_angstrom": {"O": [[3.625, 10.886, 11.317], [7.6, 10.844, 10.543], [2.511, 0.305, 6.263], [3.44, 3.678, 3.136], [1.59, 7.184, 7.611], [9.848, 10.991, 3.687], [11.109, 7.897, 10.847], [0.754, 7.525, 2.089], [8.426, 4.132, 2.0], [2.826, 8.008, 3.665], [3.327, 10.872, 8.654], [10.047, 0.468, 10.84], [0.437, 1.822, 6.608], [7.285, 6.426, 2.315], [4.825, 2.745, 5.137], [2.379, 8.862, 10.076], [9.913, 6.398, 3.235], [8.109, 5.154, 4.555], [0.794, 0.814, 4.276], [8.037, 2.098, 11.027], [10.03, 7.615, 6.382], [7.241, 10.395, 3.364], [6.799, 8.818, 1.14], [5.197, 7.817, 4.73], [4.697, 9.641, 2.888], [6.092, 6.88, 11.219], [7.495, 1.772, 8.198], [10.343, 6.23, 8.947], [5.119, 0.344, 4.229], [8.549, 4.323, 9.305], [8.538, 8.081, 9.804], [9.324, 2.47, 6.264], [4.914, 0.809, 6.917], [4.067, 6.946, 6.978], [11.11, 4.258, 5.407], [8.994, 5.353, 6.884], [4.444, 5.315, 4.959], [10.752, 3.649, 11.123], [0.674, 10.265, 11.239], [4.588, 3.75, 9.249], [1.941, 3.736, 9.964], [9.322, 9.147, 1.989], [7.074, 1.342, 5.588], [3.552, 6.327, 9.452], [7.007, 3.71, 6.61], [6.612, 4.25, 10.887], [2.694, 4.716, 7.645], [6.51, 6.271, 6.369], [10.825, 3.826, 7.952], [0.091, 0.476, 1.8], [1.574, 3.561, 1.196], [3.939, 4.596, 0.769], [1.023, 1.538, 10.941], [2.936, 2.064, 8.165], [6.071, 4.193, 3.252], [8.494, 0.298, 1.535], [0.626, 7.498, 4.801], [9.377, 6.214, 0.092], [5.6, 0.307, 1.604], [0.843, 9.762, 3.346], [3.633, 1.952, 1.122], [5.044, 9.234, 9.806], [4.831, 7.19, 2.164], [5.32, 1.322, 10.546], [0.073, 9.283, 8.752], [0.253, 10.437, 6.174]], "Si": [[0.934, 3.153, 11.114], [2.908, 6.331, 7.952], [3.603, 9.952, 9.968], [5.458, 1.295, 5.462], [4.373, 8.168, 3.379], [3.421, 0.661, 7.538], [8.515, 0.556, 11.313], [0.956, 0.482, 5.856], [4.524, 0.772, 0.476], [10.82, 3.083, 6.489], [5.726, 10.863, 3.002], [5.025, 6.588, 5.766], [7.8, 2.251, 6.704], [9.792, 7.149, 10.141], [7.578, 5.114, 6.112], [0.761, 9.074, 10.174], [9.679, 4.888, 8.333], [7.489, 4.95, 3.009], [4.692, 3.971, 4.104], [3.0, 3.555, 8.739], [0.049, 11.171, 3.267], [8.693, 10.51, 2.649], [3.146, 3.433, 1.568], [0.121, 0.359, 0.194], [6.264, 7.316, 1.421], [1.256, 8.205, 3.464]], "Zr": [[4.844, 5.362, 10.632], [8.799, 4.063, 0.024], [6.448, 2.635, 9.673], [6.882, 9.019, 10.517], [10.211, 7.432, 1.65], [10.418, 6.127, 5.098], [0.271, 8.562, 6.89]]}}, "run_times": ["melt and quench on the learned potential PET-MAD-S 1.6 (with VASP's single points, to correct its pressure), 6 runs (99 to 102 atoms): 3,107 to 5,434 s each on 4 vCPUs (AMD EPYC, Intel Xeon).", "r²SCAN+rVV10 relaxation in VASP, 6 runs (99 to 102 atoms): 237 to 618 s each on 16 vCPUs (AMD EPYC, Intel Xeon).", "r²SCAN response to a field in VASP, 4 runs (99 to 102 atoms): 1,832 to 5,166 s each on 16 vCPUs (AMD EPYC).", "r²SCAN+rVV10 force constants in VASP, 4 runs (99 to 102 atoms): 561 to 752 s each on 16 vCPUs (AMD EPYC, Intel Xeon).", "r²SCAN+rVV10 elastic constants in VASP, 6 runs (99 to 102 atoms): 666 to 1,883 s each on 16 vCPUs (AMD EPYC, Intel Xeon).", "HSE06 levels in VASP, 4 runs (99 to 102 atoms): 168 to 244 s each on 16 vCPUs (AMD EPYC, Intel Xeon).", "r²SCAN optical spectrum in VASP, 4 runs (99 to 102 atoms): 377 to 905 s each on 16 vCPUs (AMD EPYC, Intel Xeon)."]}